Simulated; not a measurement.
{"formula": "Zr2Ni9Al", "space_group": "P4/mmm", "property": "optical response and colour of a metal", "method": {"name": "r²SCAN", "program": "dft", "known_error": "In our tests on 21 metals, its reflectance near 633 nm missed the measured one by 4 percentage points in the median, but by 19 to 28 in copper, TiN and AuAl₂, and in an earlier test by 38 in VN."}, "notes": ["The spectrum is that of independent particles, without local fields or spin–orbit coupling. The free electrons' damping isn't calculated, but taken as 0.1 eV. The transitions between bands are smeared by 0.1 eV, and their lifetimes, which would smooth peaks and dips, are left out.", "A reflectance is a flat surface's at normal incidence, and the colour is that of its mirror reflection in daylight. They and ε are means over polarisations. The film is free-standing and has that mean ε, and the sunlight is AM1.5G. The sphere is far smaller than the wavelength, and a value for a range is a mean over photon energy.", "These are the figures of the magnetic order that is given, and can change much with that order. The plasma energy and colour can be far off if the moments are false.", "The lowest plasmon is taken as the first energy at which ε₁ rises through zero with an ε₂ under 2, or under 5 if that zero is sharp. The strongest peak of energy loss can lie far higher. Over 8 eV ε₁ often grazes zero, so the plasmon can be many eV wide, and another zero could have counted. Its energy hasn't been tested against measurement."], "caution": "The crystal's structure or ground state is in some doubt; see the notes after the results.", "values": {"unscreened_plasma_energy_of_free_electrons_eV": 2.4, "least_unscreened_plasma_energy_over_polarisations_eV": 2.17, "polarisation_of_plasmon_and_onset": "across c", "lowest_plasmon_eV": 15.5, "interband_onset_eV": null, "reflectance_percent": {"450 nm": 60, "550 nm": 60, "633 nm": 65, "650 nm": 66}, "permittivity_at_633_nm": {"ε1": -5.4, "ε2": 36}, "interband_ε2": {"0.5 eV": 26, "0.75 eV": 25, "1 eV": 30, "1.25 eV": 41, "1.5 eV": 55, "2 eV": 34, "3 eV": 20, "5 eV": 7.1}, "plasmonic_quality_−ε1/ε2_at_633_nm": 0.15, "colour_CIELAB": {"L*": 82, "a*": 3, "b*": 1, "C*": 3}, "sunlight_absorbed_by_an_opaque_piece_percent": 39, "daylight_through_a_10_nm_film_percent": 15, "width_of_hyperbolic_range_eV": 0.0, "absorption_of_a_small_sphere_in_water_um2_per_um3": {"400 to 700 nm": 10, "700 to 1350 nm": 2.1}, "mean_interband_ε2_from_800_to_2500_nm": 35}, "structure": {"cell": {"a": 3.676, "c": 10.817}, "sites": [["Zr", "2g", 0, 0, 0.3251], ["Ni", "1c", 0.5, 0.5, 0], ["Ni", "2e", 0, 0.5, 0.5], ["Ni", "2h", 0.5, 0.5, 0.3271], ["Ni", "4i", 0, 0.5, 0.1532], ["Al", "1a", 0, 0, 0]], "relaxed_in": "r²SCAN", "starting_structure": "a calculated one from the Alexandria database"}, "ground_state": {"method": "r²SCAN", "program": "dft", "energy_above_hull_meV_per_atom": 17, "magnetic_order": "ferromagnetic", "kind_of_order_is_decided_in_this_method": false}, "notes_on_the_results": {"notes": ["The free electrons' plasma energy is 2.40 eV (2.5 across c and 2.2 along c). The plasmon is given for light polarised across c, where the crystal conducts best. That polarisation's ε₁ first rises through zero at 0.34 eV, but with an ε₂ of 41 that is too damped to count as a plasmon. The lowest zero that is sharp, or has little loss, is the plasmon at 15.50 eV.", "Up to 8 eV, the mean ε₂ of the transitions between bands has a local peak of 55 at 1.5 eV. For light polarised across c, the ε₂ of the transitions between bands is already over 1 at 0.3 eV, the lowest energy that is looked at, so no onset is given. A clear window, in which it stays under 1 just above the plasmon, is looked for only where the plasmon lies under 5 eV.", "At 633 nm, depending on the polarisation, it reflects 64% across c and 67% along c, a contrast of 3 points.", "The absorption of a small sphere of it in water has no strong, clear peak between 0.5 and 5 eV, but rises to 73 μm² per μm³ by 5 eV. The sphere's plasmon needs ε₁ near −3.5 and a small ε₂.", "From 2.17 eV to 2.42 eV, ε₁ is negative for one polarisation and positive for another. But to count as hyperbolic it has to be larger in size than ε₂ in both, and no such range is 0.05 eV wide. Within that stretch it comes nearest at 2.24 eV, where ε is 1.6 + 27i across c and −10 + 26i along c.", "The remaining notes are on the crystal's structure and ground state.", "The magnetic order is undecided, since the lowest states are too close to rank with confidence. DFT often gives a metal weak moments that the real one lacks, so this one's may not be real."]}, "run_times": {"this_property": ["r²SCAN single point with independent-particle optics (12 atoms, 784 k-points, 196-point k-mesh for the optics, 200 bands, k·p interpolation between the k-points, spin-polarised): 89 s on 16 vCPUs (AMD EPYC)."]}}